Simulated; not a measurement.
{"formula": "ScPd14Te", "space_group": "P4/mmm", "property": "plasma frequency and Fermi velocity", "method": {"name": "r²SCAN", "program": "The DFT code and BoltzTraP2 26.3.1", "known_error": "In our tests on 28 metals, its plasma frequencies missed the measured ones by 13% in the median and were mostly too high, most of all in the magnets Fe and FeSn, at 1.7 and 2.6 times the measured."}, "notes": ["BoltzTraP2 interpolated the bands from 1326 irreducible k-points. The sums over the Fermi surface are at 300 K, without spin–orbit coupling. The plasma frequency is Drude's, unscreened. All electrons are taken to have one mean free path λ, which isn't calculated. Correlations that make electrons heavier are left out."], "structure": {"cell": {"a": 5.627, "c": 7.827}, "sites": [["Sc", "1a", 0, 0, 0], ["Pd", "1b", 0, 0, 0.5], ["Pd", "1d", 0.5, 0.5, 0.5], ["Pd", "2e", 0, 0.5, 0.5], ["Pd", "2f", 0, 0.5, 0], ["Pd", "8r", 0.2486, 0.2486, 0.2512], ["Te", "1c", 0.5, 0.5, 0]], "relaxed_in": "r²SCAN", "starting_structure": "a calculated one from the Alexandria database"}, "values": {"plasma_frequency_eV": 2.96, "rms_fermi_velocity_1e5_m_per_s": 2.45, "resistivity_times_mean_free_path_1e-16_ohm_m2": 15.7, "lowest_plasma_frequency_eV": 2.77, "highest_plasma_frequency_eV": 3.05, "resistivity_times_mean_free_path_along_best_axis_1e-16_ohm_m2": 15.2, "resistivity_times_mean_free_path_along_worst_axis_1e-16_ohm_m2": 16.7}, "ground_state": {"method": "r²SCAN", "program": "dft", "energy_above_hull_meV_per_atom": 34, "magnetic_order": "none"}, "notes_on_the_results": {"notes": ["The plasma frequency is 3.05 eV in the ab plane and 2.77 along c, with a root mean square of 2.96. On their own k-mesh, these sums have 0.86 states per eV and atom at the Fermi level.", "The resistivity times λ is 15.2 × 10⁻¹⁶ Ω m² in the ab plane and 16.7 along c, with a harmonic mean of 15.7."]}, "run_times": {"this_property": ["r²SCAN single point with band energies, 11 runs (16 atoms, 245 k-points): from 15 s (bands at 40 k-points) to 93 s (bands at 320 k-points) on 16 vCPUs, summing to 9.3 min.", "BoltzTraP2, band interpolation and Boltzmann transport, 5 runs (16 atoms): from 4 s (13 bands, 40 irreducible k-points) to 16 s (14 bands, 1,326 irreducible k-points) on 4 vCPUs (AMD EPYC), summing to 37 s.", "Together these used 2.5 vCPU-hours."]}}